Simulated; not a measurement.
{"formula": "Ag2MgSiS4", "space_group": "I-4", "property": "Pockels effect", "method": {"name": "r²SCAN perturbation theory for χ⁽²⁾, the Raman tensors, the Born charges and the vibrations at Γ, in a clamped cell at 0 K and at low optical frequency", "program": "The DFT code, with our own scripts for combining those by Veithen, Gonze and Ghosez's formula", "known_error": "In our tests on ten bulk crystals with gaps over 1.5 eV in r²SCAN, a main entry was typically 16% from the measured one and 0.6 to 1.3 times it, but three or four times off against films of AlN and GaN, and other entries were rougher."}, "notes": ["r is in Voigt's notation, with x, y and z along a, b and c. Symmetry gives the entries that aren't listed, and all change sign in the inverted crystal.", "Each largest value is over all polarisations of the light and directions of the field. The field's sense, which isn't given, is the one that makes r positive, and its parts' signs follow that.", "A field E changes the refractive index n by −n³rE/2.", "The remaining notes are on the crystal's structure and ground state.", "r²SCAN puts Cu's and Ag's filled d levels too high, so such a compound's gap is typically 0.6 to 1.1 eV too narrow, and can close."], "caution": "Some of these results are doubtful; see the notes after them.", "structure": {"cell": {"a": 5.713, "c": 10.619}, "sites": [["Ag", "2a", 0, 0, 0], ["Ag", "2c", 0, 0.5, 0.25], ["Mg", "2b", 0, 0, 0.5], ["Si", "2d", 0, 0.5, 0.75], ["S", "8g", 0.2089, 0.276, 0.6348]], "relaxed_in": "r²SCAN", "starting_structure": "a calculated one from the Alexandria database"}, "values": {"largest_r_pm_per_V": 1.98, "largest_n3r_pm_per_V": 23.8, "largest_n3r_over_the_permittivity_along_the_field_pm_per_V": 3.12, "of_the_largest_r": {"light_polarised": "at θ = 53° from z and φ = −42° from x", "field": "at θ = 58° from z and φ = −41° from x", "electrons_part_pm_per_V": 0.7, "ions_part_pm_per_V": 1.29, "clamped_permittivity_along_the_field": 7.7, "vibrations_that_give_most": [{"frequency_cm-1": 110, "part_pm_per_V": 0.49, "kinetic_energy": "44% on Ag, 32% on S and 15% on Mg"}, {"frequency_cm-1": 349, "part_pm_per_V": 0.19, "kinetic_energy": "48% on Mg and 48% on S"}, {"frequency_cm-1": 80, "part_pm_per_V": 0.17, "kinetic_energy": "42% on Ag, 31% on S and 18% on Mg"}]}, "r_pm_per_V": {"r41": -1.74, "r63": -1.64, "r51": 0.19, "r13": 0.15}, "electrons_parts_pm_per_V": {"r41": -0.58, "r63": -0.54, "r51": 0.34, "r13": 0.32}, "ions_parts_pm_per_V": {"r41": -1.16, "r63": -1.09, "r51": -0.14, "r13": -0.17}, "refractive_indices_for_light_polarised": {"across c": 2.316, "along c": 2.239}}, "ground_state": {"method": "r²SCAN", "program": "dft", "energy_above_hull_meV_per_atom": 6, "magnetic_order": "none"}, "notes_on_the_results": {"notes": ["The electrons' response keeps r²SCAN's own gap, which is about 2.3 eV on its k-mesh, though a mesh can miss the band edges. The cell is clamped, as above its acoustic resonances, so the part that a piezoelectric strain adds is left out.", "The product n³r is largest for about the same light and field as r.", "The ratio of n³r to the clamped permittivity along the field is largest for about the same light and field as n³r.", "The k-points, the basis and the real-space grids leave an error of up to about 8% of the largest entry of χ⁽²⁾ or of the Raman tensors. That is the program's own bound, whose part from the k-points was 2 to 25 times the true error in our tests."]}, "run_times": {"this_property": ["r²SCAN DFPT Raman tensors and χ⁽²⁾ with their ground state (8 atoms, 4×4×4 k-mesh, 6×6×6 k-mesh for the field's response in a reduced basis): 4.7 min on 16 vCPUs (AMD EPYC).", "r²SCAN DFPT Γ-point phonons, permittivity and Born charges with their ground state (8 atoms, 5×5×5 k-mesh, 6×6×6 k-mesh for the field's response in a reduced basis): 6.1 min on 16 vCPUs (AMD EPYC).", "Together these used 2.9 vCPU-hours."]}}